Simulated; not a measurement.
{"formula": "CeIrAl", "space_group": "Pnma", "property": "a calculation that gave no result", "of": {"calculation": "a swap", "settings": {"elements": "metals"}}, "method": {"name": "a swap, for the crystal as relaxed in r²SCAN", "program": "dft"}, "notes": ["The remaining notes are on the crystal's structure and ground state.", "r²SCAN leaves the 4f electron of trivalent Ce at the Fermi level, which can make an insulator a metal. A partly filled 4f shell has several states in r²SCAN, and a calculation can end in one that is up to 0.1 eV per atom above the lowest."], "caution": "Some of these results are doubtful; see the notes after them.", "structure": {"cell": {"a": 6.883, "b": 4.33, "c": 7.929}, "sites": [["Ce", "4c", 0.0379, 0.25, 0.1805], ["Ir", "4c", 0.2624, 0.25, 0.8818], ["Al", "4c", 0.1329, 0.25, 0.5607]], "relaxed_in": "r²SCAN", "starting_structure": "a calculated one from the Materials Project"}, "ground_state": {"method": "r²SCAN", "program": "dft", "energy_above_hull_meV_per_atom": 0, "magnetic_order": "antiferromagnetic", "kind_of_order_is_decided_in_this_method": false}, "notes_on_the_results": {"notes": ["Those differ slightly, which adds to the error of any difference between the runs, and can by itself fail a check.", "It was stopped before it finished.", "The remaining notes are on the crystal's structure and ground state.", "The magnetic order is undecided, since the lowest states are too close to rank with confidence. DFT often gives a metal weak moments that the real one lacks, so this one's may not be real.", "In its magnetic order, a distortion shifts atoms by up to 0.03 Å, which is averaged out in the structure that is given."]}, "run_times": {"this_calculation": ["The learned potential PET-OMat, relaxations of a supercell with an antisite pair (72 atoms, 20 defect positions): 54 s on 16 vCPUs (Intel Xeon).", "r²SCAN relaxation in a fixed cell, with its SCF unconverged, 13 runs (72 atoms, 16 k-points, spin-polarised): 18 to 91 min each on 16 vCPUs, summing to 9.4 h.", "r²SCAN relaxation in a fixed cell, with its SCF unconverged, 5 runs (72 atoms, 16 k-points, spin-polarised): 65 to 79 s each on one H100 GPU, summing to 5.9 min.", "r²SCAN single point (24 atoms, 48 k-points, spin-polarised): 3.2 min on 4 vCPUs (Intel Xeon 6975P-C).", "r²SCAN single point (24 atoms, 324 k-points, spin-polarised): 6.2 min on 16 vCPUs (AMD EPYC).", "r²SCAN single point, 4 runs (72 atoms, 16 k-points, spin-polarised): 5.3 to 9.7 min each on one H100 GPU, summing to 28 min.", "r²SCAN single point, 12 runs (72 atoms, 16 k-points, spin-polarised): 41 min to 3.0 h each on 32 vCPUs, summing to 22 h.", "r²SCAN relaxation in a fixed cell, 8 runs (72 atoms, 16 k-points, spin-polarised): from 89 min (3 steps) to 4.0 h (5 steps) on 32 vCPUs, summing to 25 h.", "r²SCAN relaxation in a fixed cell, 2 runs (72 atoms, 16 k-points, spin-polarised, 6 steps): 17 to 32 min each on one H100 GPU.", "r²SCAN relaxation in a fixed cell, out of memory, 5 runs (72 atoms, 16 k-points, spin-polarised): 2 to 3 s each on 32 vCPUs, summing to 11 s.", "r²SCAN single point, with its SCF unconverged, 14 runs (72 atoms, 16 k-points, spin-polarised): 19 to 59 min each on 16 vCPUs, summing to 7.3 h.", "r²SCAN relaxation in a fixed cell, 2 runs (72 atoms, 16 k-points, spin-polarised): 2.4 min (2 steps) and 8.8 min (4 steps) on 16 vCPUs (AMD EPYC).", "r²SCAN single point, 2 runs (72 atoms, 16 k-points, spin-polarised): 3.6 to 4.0 min each on 16 vCPUs (Intel Xeon).", "Together these used 1757 vCPU-hours and 83 min of an H100."]}}